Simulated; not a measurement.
{"formula": "Ni2Pt2Cu", "space_group": "Immm", "property": "plasma frequency and Fermi velocity", "method": {"name": "r²SCAN", "program": "The DFT code and BoltzTraP2 26.3.1", "known_error": "In our tests on 28 metals, its plasma frequencies missed the measured ones by 13% in the median and were mostly too high, most of all in the magnets Fe and FeSn, at 1.7 and 2.6 times the measured."}, "notes": ["BoltzTraP2 interpolated the bands from 507 irreducible k-points. The sums over the Fermi surface are at 300 K, without spin–orbit coupling. The plasma frequency is Drude's, unscreened. All electrons are taken to have one mean free path λ, which isn't calculated. Correlations that make electrons heavier are left out.", "These are the figures of the magnetic order that is given, and can change much with that order.", "The remaining notes are on the crystal's structure and ground state.", "r²SCAN can give a metal moments that are too large, or that the real one lacks, and can choose the wrong order."], "structure": {"cell": {"a": 2.717, "b": 3.535, "c": 13.323}, "sites": [["Ni", "4i", 0, 0, 0.2044], ["Pt", "4i", 0, 0, 0.3953], ["Cu", "2a", 0, 0, 0]], "relaxed_in": "r²SCAN", "starting_structure": "a calculated one from the Alexandria database"}, "values": {"plasma_frequency_eV": 5.11, "rms_fermi_velocity_1e5_m_per_s": 3.99, "resistivity_times_mean_free_path_1e-16_ohm_m2": 10.1, "lowest_plasma_frequency_eV": 4.48, "highest_plasma_frequency_eV": 5.78, "resistivity_times_mean_free_path_along_best_axis_1e-16_ohm_m2": 8.19, "resistivity_times_mean_free_path_along_worst_axis_1e-16_ohm_m2": 12.2, "spin_polarisation_of_current_percent": 54}, "ground_state": {"method": "r²SCAN", "program": "dft", "energy_above_hull_meV_per_atom": 30, "magnetic_order": "ferromagnetic"}, "notes_on_the_results": {"notes": ["The plasma frequency is 5.78 eV along a, 5.01 along b and 4.48 along c, with a root mean square of 5.11.", "The resistivity times λ is 8.19 × 10⁻¹⁶ Ω m² along a, 10.8 along b and 12.2 along c, with a harmonic mean of 10.1.", "The mean plasma frequency is 4.49 eV for the majority spin and 2.45 eV for the minority spin, which add in squares. In these sums the two spins have 0.20 and 0.61 states per eV and atom, with root-mean-square velocities of 7.04 and 2.20 × 10⁵ m/s. With one relaxation time, the current's spin polarisation is 54%, in favour of the majority spin."]}, "run_times": {"this_property": ["r²SCAN single point with band energies, 3 runs (5 atoms, 1,620 k-points, spin-polarised): from 14 s (bands at 320 k-points) to 17 s (bands at 229 k-points) on 16 vCPUs (AMD EPYC), summing to 46 s.", "BoltzTraP2, band interpolation and Boltzmann transport, 2 runs (5 atoms, 19 bands): 47 s (229 irreducible k-points) and 54 s (507 irreducible k-points) on 4 vCPUs (Intel Xeon).", "Together these used 19 vCPU-minutes."]}}